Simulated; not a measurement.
{"formula": "Ba4AgAu", "space_group": "P4/mmm", "property": "plasma frequency and Fermi velocity", "method": {"name": "r²SCAN", "program": "The DFT code and BoltzTraP2 26.3.1", "known_error": "In our tests on 28 metals, its plasma frequencies missed the measured ones by 13% in the median and were mostly too high, most of all in the magnets Fe and FeSn, at 1.7 and 2.6 times the measured."}, "notes": ["BoltzTraP2 interpolated the bands from 554 irreducible k-points. The sums over the Fermi surface are at 300 K, without spin–orbit coupling. The plasma frequency is Drude's, unscreened. All electrons are taken to have one mean free path λ, which isn't calculated. Correlations that make electrons heavier are left out.", "These are the figures of the magnetic order that is given, and can change much with that order.", "The remaining notes are on the crystal's structure and ground state.", "r²SCAN can give a metal moments that are too large, or that the real one lacks, and can choose the wrong order."], "caution": "The crystal's structure or ground state is in some doubt; see the notes after the results.", "values": {"plasma_frequency_eV": 2.87, "rms_fermi_velocity_1e5_m_per_s": 3.98, "resistivity_times_mean_free_path_1e-16_ohm_m2": 25.4, "lowest_plasma_frequency_eV": 2.7, "highest_plasma_frequency_eV": 2.95, "resistivity_times_mean_free_path_along_best_axis_1e-16_ohm_m2": 24.1, "resistivity_times_mean_free_path_along_worst_axis_1e-16_ohm_m2": 28.5, "spin_polarisation_of_current_percent": -18}, "structure": {"cell": {"a": 5.687, "c": 8.009}, "sites": [["Ba", "4i", 0, 0.5, 0.2586], ["Ag", "1a", 0, 0, 0], ["Au", "1d", 0.5, 0.5, 0.5]], "relaxed_in": "r²SCAN", "starting_structure": "a calculated one from the Alexandria database"}, "ground_state": {"method": "r²SCAN", "program": "dft", "energy_above_hull_meV_per_atom": 53, "magnetic_order": "ferromagnetic", "kind_of_order_is_decided_in_this_method": false}, "notes_on_the_results": {"notes": ["The plasma frequency is 2.95 eV in the ab plane and 2.70 along c, with a root mean square of 2.87.", "The resistivity times λ is 24.1 × 10⁻¹⁶ Ω m² in the ab plane and 28.5 along c, with a harmonic mean of 25.4.", "The mean plasma frequency is 1.83 eV for the majority spin and 2.20 eV for the minority spin, which add in squares. In these sums the two spins have 0.36 and 0.49 states per eV and atom, with root-mean-square velocities of 3.91 and 4.04 × 10⁵ m/s. With one relaxation time, the current's spin polarisation is 18%, in favour of the minority spin.", "The remaining notes are on the crystal's structure and ground state.", "The crystal's relaxation began in space group C2/m with 6 atoms in the primitive cell, and ended within 0.03 Å of the higher symmetry of space group P4/mmm.", "The magnetic order is undecided, since no order with opposed spins was tried."]}, "run_times": {"this_property": ["r²SCAN single point with band energies, 5 runs (6 atoms, 360 k-points, spin-polarised): from 47 s (bands at 78 k-points) to 99 s (bands at 320 k-points) on 16 vCPUs (Intel Xeon), summing to 6.2 min.", "BoltzTraP2, band interpolation and Boltzmann transport, 3 runs (6 atoms, 11 bands): from 2 s (78 irreducible k-points) to 3 s (554 irreducible k-points) on 4 vCPUs (AMD EPYC), summing to 8 s.", "Together these used 99 vCPU-minutes."]}}